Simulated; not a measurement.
{"step": "SiH3SiH* → SiH3* + SiH*", "face": "HfSi(210)", "about": "Part of a network of reactions for the thermal atomic layer deposition of HfSi on itself. The slab was cut from the crystal at rev-vdW-DF2's lattice (a = 6.878, b = 3.778, c = 5.234 Å), and is 6.0 Å thick, with its lowest 42% of atoms held and Si outermost. In rev-vdW-DF2 it had the lowest surface energy of 39 endings of 9 low-index faces that aren't polar, each in its smallest cell, at chemical potentials midway between those of the film's equilibria with its two neighbouring solids. In rev-vdW-DF2's tests of this slab with Cl, CO and an adatom, a finer k-mesh than the energies' moved an energy of adsorption by up to 0.004 eV (0.2%), a wider cell (where the site was the same) by 0.009 eV (0.5%), and more held layers by 0.07 eV (4.1%), where the percentages are of those energies' mean size.", "method": "Plane-wave PAW DFT in our DFT code. rev-vdW-DF2 made the structures and vibrations, from starts that learned potentials proposed, and r²SCAN+rVV10, optB88-vdW and RPBE are single points on those structures. optB88-vdW is close kin to rev-vdW-DF2, so their agreement shows little, and RPBE has no dispersion, so it binds large fragments too weakly. A star marks what is adsorbed. Each fragment is alone in its cell on a clean face, where a film that grows is crowded and rough. Energies are electronic, with no zero-point energy unless they say so. The slab is Hf24Si24, with its lowest 20 atoms held, in a cell of 1.07 nm² by 22.5 Å, with a dipole correction. Its k-mesh is 2×2 shifted for structures and 3×3 for energies, which are extrapolated from a Gaussian smearing of 0.2 eV. Each energy had a search for lower electronic states. rev-vdW-DF2's also tested for a magnet, and the other methods have spin only where it found one. Wavenumbers are with the slab held still, so by the reduced mass the stretch of a bond to one of its atoms is too low, by up to about half where that atom is much the lighter. Reactants and products are each at their lowest found, and apart, from runs that aren't among those timed here. Atoms count as bonded within 1.22 times the sum of their covalent radii plus 0.1 Å, and hollows of different stacking aren't told apart.", "search": "The learned potential PET-MAD began 18 scans and 40 guesses with the bonds half made, and refined the lowest, which it also tried at 24 other places. Another learned potential climbed from 32 copies of the lowest tops. DFT tried 3 of the lowest paths, and a lower one may exist. Moves between sites and conformers are taken to be faster than the step. One calculator jumped between all these structures, which is the likely cause of any warning on its trajectory's energy.", "known_errors": ["Against 15 barriers of small molecules on Ru, Rh, Ir and NiAl, derived from measurements (three are those of functionals that match molecular beams, one of them RPBE), the mean absolute error was 0.41 eV (46% of the mean size) in rev-vdW-DF2, 0.50 (55%) in r²SCAN+rVV10, 0.35 (39%) in optB88-vdW and 0.16 (18%) in RPBE. On average rev-vdW-DF2 put the 7 from the gas 0.56 eV (77%) too low, the 5 splittings on the surface 0.29 eV (31%) too low and the 3 recombinations 0.28 eV (22%) too high. In rev-vdW-DF2, 29 differences between them of over 0.2 eV (0.87 on average) were 58% off, and 86% had the right sign. So rev-vdW-DF2 missed our pass mark (0.2 eV and 25%, with differences under 50% off and 85% right in sign). RPBE met it. Trends between faces are barely tested. No measured case had a halogen, a precursor or a large ligand, or was on Mo or a silicide.", "A random 162 steps were searched again on PET-MAD alone, about three times as hard and from another seed. In rev-vdW-DF2 its top was over 0.1 eV lower (about 14% of a typical barrier) in 24, and that much higher in 11. Only 10 of the lower ones were converged saddles that lead to the products, and those were at most 0.5 eV lower.", "As a test of the program alone, VASP made r²SCAN+rVV10 single points on the same structures for 1099 steps of smaller fragments without spin. Its barriers differed from our DFT code's by a mean 0.004 eV (0.6% of their mean size), and by at most 0.03."], "outcome": "The top is a saddle that was converged on DFT's forces, with a negative curvature along its mode. DFT relaxations from its two sides gave the structures before and after it. Those could stop at 0.05 eV/Å, so either may be a shelf and no true minimum.", "top_above_the_reactants_eV": {"rev-vdW-DF2": 0.6, "r²SCAN+rVV10": 0.69, "optB88-vdW": 0.72, "RPBE": 0.72, "range": "0.12 eV, 18% of their mean size (0.12 eV without RPBE)"}, "reaction_energy_eV": {"rev-vdW-DF2": 0.08, "r²SCAN+rVV10": 0.15, "optB88-vdW": 0.1, "RPBE": 0.18, "range": "0.10 eV, 78% of their mean size (0.07 eV without RPBE)", "signs": "agree"}, "rates": {"about": "By transition-state theory, at kT/h over the highest in free energy of the top and the two sides, with no tunnelling, diffusion or count of equivalent paths. Where two fragments meet, a constant is per site, and is to be multiplied by both coverages. The adsorbate's atoms vibrate harmonically on a rigid slab, with imaginary modes and those under 50 cm⁻¹ raised to that, which understates the entropy of what is loosely bound.", "°C": [200, 300, 400], "forward": {"rev-vdW-DF2_zero_point_change_to_the_top_eV": -0.05, "rev-vdW-DF2_prefactor_over_the_top_at_300_°C_per_s": "3.1e+12", "log10_rate_constant_per_s": {"rev-vdW-DF2": [6.6, 7.7, 8.4], "r²SCAN+rVV10": [5.7, 6.9, 7.7], "optB88-vdW": [5.4, 6.6, 7.5], "RPBE": [5.3, 6.6, 7.5], "range": [1.3, 1.1, 0.9], "range_without_RPBE": [1.2, 1.1, 0.9]}}, "backward": {"rev-vdW-DF2_zero_point_change_to_the_top_eV": -0.04, "rev-vdW-DF2_prefactor_over_the_top_at_300_°C_per_s": "4.2e+12", "log10_rate_constant_per_s": {"rev-vdW-DF2": [7.5, 8.4, 9.1], "r²SCAN+rVV10": [7.3, 8.2, 8.9], "optB88-vdW": [6.4, 7.5, 8.3], "RPBE": [7.2, 8.2, 8.9], "range": [1.1, 0.9, 0.8], "range_without_RPBE": [1.1, 0.9, 0.8]}}}, "in_rev-vdW-DF2": {"apart": {"SiH3SiH*": "Si to 2 Hf and 1 Si; Si to 2 Hf; H to 1 Hf", "SiH3*": "Si to 2 Hf and 1 Si; H to 1 Hf (×2)", "SiH*": "Si to 2 Hf and 1 Si; H to 1 Hf"}, "along_the_path": {"before": {"eV_against_the_top_on_the_structures_mesh": -0.22, "parting_Si1–Si3_Å": 2.38, "bonded": "Si to 2 Hf and 1 Si; Si to 2 Hf; H to 1 Hf (×2)"}, "top": {"eV_against_the_top_on_the_structures_mesh": 0.0, "parting_Si1–Si3_Å": 2.74, "bonded": "Si to 2 Hf and 2 Si; H to 1 Hf (×3); Si to 2 Hf and 1 Si"}, "after": {"eV_against_the_top_on_the_structures_mesh": -0.21, "parting_Si1–Si3_Å": 3.77, "bonded": "Si to 2 Hf and 2 Si; H to 1 Hf (×3); Si to 2 Hf and 1 Si"}}, "at_the_top": {"bonds_to_the_slab_Å": {"Si1–Si(s)": [2.44, 2.54], "Si1–Hf(s)": [2.79, 3.0], "H2–Hf(s)": [2.13], "Si3–Hf(s)": [2.68, 2.71], "Si3–Si(s)": [2.76], "H5–Hf(s)": [1.99], "H6–Hf(s)": [1.98]}, "own_bonds_Å": {"Si1–H2": 1.64, "Si1–Si3": 2.74, "Si3–H4": 1.49, "Si3–H5": 1.67, "Si3–H6": 1.65}, "bader_charge_e": -0.96, "bader_charges_e": {"Si1": 0.14, "H2": -0.62, "Si3": 1.38, "H4": -0.62, "H5": -0.61, "H6": -0.62}, "work_function_eV": {"clean": 4.4, "with_it": 4.41}, "d_band_centre_of_the_bonded_atoms_when_clean_eV": 1.42, "largest_move_of_a_slab_atom_Å": 0.33, "wavenumbers_cm-1": "72i 127 158 204 293 304 418 467 532 623 698 804 1247 1323 1365 1378 1404 2148", "structure_Å": "Si1 0.00 0.00 1.27; H2 -1.64 0.00 1.34; Si3 2.71 -0.30 1.49; H4 3.10 -0.20 2.93; H5 2.53 -1.95 1.53; H6 2.94 1.31 1.18; Si(s) 0.80 -0.10 -1.03; Hf(s) -1.89 -0.03 -0.78; Hf(s) 0.22 2.47 -0.41; Si(s) -0.13 -2.20 0.02; Hf(s) 3.21 1.10 -0.77; Hf(s) 2.63 -2.14 -0.45; Si(s) 4.98 -0.87 0.02"}}, "run_times": ["a search for a fragment's poses with the learned potential PET-MAD (54 atoms): 149 s on 16 vCPUs (Intel Xeon).", "a search for a step's saddles with the learned potential PET-MAD (54 atoms): 405 s on 16 vCPUs (Intel Xeon).", "rev-vdW-DF2 search for a saddle and its ends in our DFT code, with the learned potential PET-MAD choosing the steps (54 atoms): 596 s on 16 vCPUs (Intel Xeon).", "rev-vdW-DF2 relaxation of a slab in our DFT code (48 atoms): 69 s on 16 vCPUs (Intel Xeon).", "rev-vdW-DF2 single point on a slab in our DFT code, with a search for lower electronic states, 3 runs (48 to 54 atoms): 25 to 248 s each on 16 vCPUs (AMD EPYC, Intel Xeon).", "r²SCAN+rVV10 single point on a slab in our DFT code, with a search for lower electronic states, 2 runs (48 to 54 atoms): 90 to 189 s each on 16 vCPUs (AMD EPYC, Intel Xeon).", "optB88-vdW single point on a slab in our DFT code, with a search for lower electronic states, 2 runs (48 to 54 atoms): 50 to 116 s each on 16 vCPUs (AMD EPYC, Intel Xeon).", "RPBE single point on a slab in our DFT code, with a search for lower electronic states, 2 runs (48 to 54 atoms): 24 to 54 s each on 16 vCPUs (AMD EPYC).", "searches for saddles and their ends with a learned potential, and not DFT (54 atoms): 16 s on one shared H100.", "rev-vdW-DF2 force constants of an adsorbate by finite differences in our DFT code (54 atoms): 276 s on 16 vCPUs (AMD EPYC)."]}